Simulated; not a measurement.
{"formula": "CaZn2MnF8", "space_group": "I-4", "property": "relaxed structure and formation energy", "method": {"name": "r²SCAN+U (U = 1.7 eV on Mn)", "program": "dft", "known_error": "On oxides and halides with a U in our tests, it missed measured formation enthalpies by 0.03 eV per atom and volumes by 1% on average. Its competing phases and elements may have used any of our builds. Put on one zero, their energies agreed within 0.13 meV per atom in nine of ten, but about one magnetic run in fifty ended in another state."}, "notes": ["A learned potential took the relaxation's first steps, and DFT finished it. No distortion of lower symmetry was looked for, except any that an order of spins or orbitals brings, so the crystal may be unstable against one.", "The hull is built from a list of measured and predicted phases of these elements, in the same method. Most of those were relaxed by a learned potential and then loosely by DFT, which in a few left the potential's cell as it was.", "The energies of the metals with a U, and of O₂, F₂ and Cl₂, each have a shift that is fitted to measured formation enthalpies.", "In our tests on fluorides of Cr and Co, the method favoured the metal's higher valence by about 0.2 eV per metal atom, which bears on the energy above the hull.", "A label such as Zn1 counts that element's sites, in the structure's order.", "The formation energy is relative to fcc Ca, hcp Zn, Mn's fitted energy and F₂'s fitted energy.", "Our list of phases has no other structure of this formula, so none was compared.", "In our tests on five chlorides and bromides, the gap in r²SCAN with a U was up to 1.5 eV too narrow. We have tested no fluoride, whose gap may be several eV too narrow.", "r²SCAN+U can choose the wrong magnetic order, or give one to a crystal that really has none."], "caution": "Some of these results are doubtful; see the notes after them.", "values": {"formation_energy_eV_per_atom": -3.079, "energy_above_hull_meV_per_atom": 27, "band_gap_eV": 4.06, "gap_is_direct": false, "least_direct_gap_eV": 4.17, "density_g_per_cm3": 4.34, "volume_Å3_per_atom": 12.05, "magnetic_order": "ferromagnetic", "kind_of_order_is_decided_in_this_method": false, "net_moment_μB_per_formula_unit": 5.0, "dimensions_of_bonding": 3, "is_polar": false, "nearest_neighbours_Å": {"Zn–F": 1.93, "Mn–F": 2.22, "Ca–F": 2.29}, "neighbours": {"Ca": "8 F (4 at 2.29 and 4 at 2.36 Å) [CaF₈ triangular dodecahedron]", "Zn1": "4 F at 1.93 Å [ZnF₄ tetrahedron, angles 106 to 117°]", "Zn2": "4 F at 1.93 Å [ZnF₄ tetrahedron, angles 104 to 122°]", "Mn": "8 F (4 at 2.22 and 4 at 2.30 Å) [MnF₈ triangular dodecahedron]", "F1": "1 Zn at 1.93 Å, 1 Ca at 2.29 Å and 1 Mn at 2.30 Å", "F2": "1 Zn at 1.93 Å, 1 Mn at 2.22 Å and 1 Ca at 2.36 Å"}, "shortest_distances_of_other_pairs_Å": {"Ca–Zn": 3.66, "Zn–Mn": 3.66, "Ca–Mn": 3.74, "Zn–Zn": 3.74}, "lowest_mixture_of_other_formulas": [{"formula": "ZnF2", "space_group": "P4_2/mnm", "share_of_atoms": 0.5, "formation_energy_eV_per_atom": -2.605, "structure_is_from": "the Materials Project"}, {"formula": "CaF2", "space_group": "Fm-3m", "share_of_atoms": 0.25, "formation_energy_eV_per_atom": -4.259, "structure_is_from": "the Materials Project"}, {"formula": "MnF2", "space_group": "P4_2/mnm", "share_of_atoms": 0.25, "formation_energy_eV_per_atom": -2.953, "structure_is_from": "the Materials Project"}], "energy_above_that_mixture_meV_per_atom": 27}, "structure": {"cell": {"a": 5.18, "c": 10.783}, "sites": [["Ca", "2a", 0, 0, 0], ["Zn", "2b", 0, 0, 0.5], ["Zn", "2c", 0, 0.5, 0.25], ["Mn", "2d", 0, 0.5, 0.75], ["F", "8g", 0.1806, 0.2619, 0.5928], ["F", "8g", 0.1931, 0.7624, 0.1627]], "relaxed_in": "r²SCAN+U (U = 1.7 eV on Mn)", "before_relaxation": {"source": "a calculated one from the Alexandria database", "space_group": "I-4", "cell": {"a": 5.266, "c": 11.012}, "sites": [["Ca", "2a", 0, 0, 0], ["Zn", "2b", 0, 0, 0.5], ["Zn", "2c", 0, 0.5, 0.25], ["Mn", "2d", 0, 0.5, 0.75], ["F", "8g", 0.1795, 0.2648, 0.5908], ["F", "8g", 0.1917, 0.7661, 0.1647]]}}, "notes_on_the_results": {"notes": ["Another state ties with parallel spins, which are shown by convention.", "The lowest orders that were compared lie within 1 meV per magnetic atom of each other, so in this method the crystal would order only below about 10 K, if at all, unless other pairs of spins couple more strongly.", "In a separate calculation of its elastic constants at 0 K, a strain lowered the structure's energy, so it came out mechanically unstable. These values are for it undistorted.", "Through its 8 F, Ca shares edges with 4 Mn, and corners with 8 Zn. Through its 4 F, each Zn shares corners with 4 Ca and 4 Mn. Through its 8 F, Mn shares edges with 4 Ca, and corners with 8 Zn.", "The magnetic order is undecided, since the lowest states are too close to rank with confidence.", "The gap depends on the order: in r²SCAN+U and on the same k-points, another state, with opposed spins and no net moment, has a gap that is 0.17 eV wider.", "Occupations of the d shells' natural orbitals, out of 1 for each spin, with U = 1.7 eV on Mn: Mn, majority 1.00 × 5 and minority 0.05, 0.04 × 2, 0.02 × 2.", "The band gap is indirect, from the zone-boundary point k = (0.5, 0, 0.5) to Γ. Both edges of the gap belong to the majority spin. The least direct gap within one spin lies at Γ. Here k is in the reciprocal axes of the conventional cell."]}, "run_times": {"relaxation_and_ground_state": ["The learned potential PET-OMat, first guess at the structure, which DFT may not use (12 atoms): 8 s on 4 vCPUs (Intel Xeon).", "r²SCAN+U single point, 5 runs (12 atoms, spin-polarised): from 11 s (75 k-points, light settings) to 40 s (256 k-points) on 4 vCPUs (AMD EPYC), summing to 1.8 min.", "r²SCAN+U single point, 4 runs (24 atoms, spin-polarised): from 10 s (64 k-points, light settings) to 31 s (128 k-points) on 16 vCPUs (AMD EPYC), summing to 73 s.", "r²SCAN+U relaxation (12 atoms, 75 k-points, spin-polarised, 6 steps): 13 s on 16 vCPUs (AMD EPYC).", "r²SCAN+U single point with band energies, 2 runs (12 atoms, 256 k-points, spin-polarised): 13 s (bands at 26 k-points) and 18 s (bands at 80 k-points) on 16 vCPUs (AMD EPYC).", "Together these used 39 vCPU-minutes."]}}